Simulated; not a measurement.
{"formula": "Rb2Mo(O2)4", "space_group": "P2_1/c", "property": "band gap", "method": {"name": "HSE06, without phonons or spin–orbit coupling, but for the values that name the coupling", "program": "dft", "known_error": "In our tests on 25 oxides of early transition metals to which it gave 2 to 4 eV, HSE06 missed the measured gap, mostly an edge of absorption, by 0.4 eV on average, and was usually too wide."}, "notes": ["HSE06's band edges were sought on its k-mesh, at points where the ground state's bands lie at or near their edges, and where its own levels pointed to a narrower gap. So a place that symmetry doesn't fix is usually taken from those bands, and is only rough.", "Coordinates of k are in the reciprocal axes of the conventional cell."], "structure": {"cell": {"a": 6.925, "b": 8.621, "c": 13.274, "beta": 116.52}, "sites": [["Rb", "4e", 0.0102, 0.0237, 0.2684], ["Rb", "4e", 0.3439, 0.1908, 0.0899], ["Mo", "4e", 0.3183, 0.7223, 0.0858], ["O", "4e", 0.0769, 0.697, 0.6098], ["O", "4e", 0.1456, 0.7375, 0.9213], ["O", "4e", 0.2078, 0.5114, 0.0827], ["O", "4e", 0.2772, 0.6236, 0.4688], ["O", "4e", 0.2818, 0.6211, 0.6831], ["O", "4e", 0.3617, 0.5588, 0.1959], ["O", "4e", 0.3694, 0.2323, 0.8404], ["O", "4e", 0.427, 0.1449, 0.4251]], "relaxed_in": "r²SCAN", "starting_structure": "a calculated one from the Materials Cloud three-dimensional crystals database, as copied in the data set Massive Atomic Diversity"}, "values": {"band_gap_eV": 3.26, "gap_type": "indirect", "valence_top_at": "Γ", "conduction_bottom_at": "zone-boundary point k = (0.5, 0, 0)", "least_direct_gap_eV": 3.32, "least_direct_gap_at": "near k = (0.29, 0.02, −0.14)", "band_gap_with_spin_orbit_eV": 3.26}, "ground_state": {"method": "r²SCAN", "program": "dft", "energy_above_hull_meV_per_atom": 277, "band_gap_eV": 1.94, "magnetic_order": "none"}, "notes_on_the_results": {"notes": ["Spin–orbit coupling doesn't change the gap in r²SCAN on this structure, and so is taken not to change HSE06's."]}, "run_times": {"this_property": ["HSE06 single point with band energies (44 atoms, 18 k-points, bands at 7 k-points): 1.9 min on 32 vCPUs (Intel Xeon).", "r²SCAN+SOC single point with band energies (44 atoms, 18 k-points, with a search for the band edges over many further k-points): 26 s on 16 vCPUs (AMD EPYC).", "Together these used 69 vCPU-minutes.", "Of these, the runs added for a study of the band edges with spin–orbit coupling (methods run: r²SCAN+SOC) used 6.9 vCPU-minutes.", "A calculation may also rest on runs that weren't added for it."]}}